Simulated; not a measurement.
{"formula": "Y2PdIn3", "space_group": "Pmm2", "property": "magnetic ground state among collinear orders", "method": {"name": "r²SCAN", "program": "dft", "known_error": "On metals with no moment on V to Ni or in an f shell in our tests, it told rightly whether a magnet has a net moment or is an antiferromagnet in 4 of 7, gave moments to 7 of 18 that have no magnetic order, and made weak magnets' moments several times too large. Its competing phases and elements may have used any of our builds. Put on one zero, their energies agreed within 0.13 meV per atom in nine of ten, but about one magnetic run in fifty ended in another state."}, "notes": ["The moments are spins alone, and a site's is that within a sphere whose radius is about 0.4 of its atom's shortest bond.", "A label such as Y1 counts that element's sites, in the structure's order.", "The polarisation is averaged over about 0.1 eV."], "caution": "Some of these results are doubtful; see the notes after them.", "values": {"magnetic_order": "ferromagnetic", "kind_of_order_is_decided_in_this_method": false, "net_moment_μB_per_formula_unit": 0.24, "magnetisation_T": 0.019, "site_moments_μB": {"Y1": 0.04, "Y2": 0.06}, "spin_polarisation_at_fermi_level_percent": 13, "list_of_orders": [{"order": "parallel spins", "energy_meV_per_magnetic_atom": -1.2}, {"order": "no moments", "energy_meV_per_magnetic_atom": 0}]}, "structure": {"cell": {"a": 3.612, "b": 4.789, "c": 8.3}, "sites": [["Y", "1a", 0, 0, 0], ["Y", "1b", 0, 0.5, 0.4598], ["Pd", "1c", 0.5, 0, 0.3041], ["In", "1c", 0.5, 0, 0.6283], ["In", "1d", 0.5, 0.5, 0.151], ["In", "1d", 0.5, 0.5, 0.8102]], "relaxed_in": "r²SCAN", "starting_structure": "a calculated one from the Alexandria database"}, "ground_state": {"method": "r²SCAN", "program": "dft", "energy_above_hull_meV_per_atom": 80}, "notes_on_the_results": {"notes": ["By their coarse meshes of k-points, the list's energies can be several meV off.", "The magnetic order is undecided, since the lowest states are too close to rank with confidence. The values are for one of them. DFT often gives a metal weak moments that the real one lacks, so this one's may not be real.", "This is the lowest state found from eight collinear starts. The list's distances and energies, per Y, are from rougher runs with fewer k-points, on the structure relaxed from parallel spins. With the two compared states relaxed and with the full k-points, the best other state lies 0.7 meV per Y higher."]}}